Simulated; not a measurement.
{"formula": "HoFe6Sn6", "space_group": "Immm", "property": "plasma frequency and Fermi velocity", "method": {"name": "r²SCAN", "program": "Our DFT code and BoltzTraP2 26.3.1", "known_error": "In our tests on 28 metals, its plasma frequencies missed the measured ones by 13% in the median and were mostly too high, most of all in the magnets Fe and FeSn, at 1.7 and 2.6 times the measured."}, "notes": ["The sums over the Fermi surface are at 300 K, without spin–orbit coupling. The plasma frequency is Drude's, unscreened. All electrons are taken to have one mean free path λ, which isn't calculated. Correlations that make electrons heavier are left out.", "These are the figures of the magnetic order that is given, and can change much with that order.", "The remaining notes are on the crystal's structure and ground state.", "Ho is calculated as trivalent, with its 4f electrons held in the core, so their moment and levels are left out. Its PAW file is pslibrary's, regenerated with an added f projector that was set by agreement with VASP.", "r²SCAN puts the magnetic metals Cr, Fe and Co too low in energy beside many of their compounds, so one that has been made can seem unstable, most of all where that element is among its competing phases. r²SCAN puts grey tin, the reference for Sn, about 0.1 eV per atom too far below white tin, the metal (against the real difference in Mehl et al., arXiv:2010.07168). So a metal's formation energy can be about 0.1 eV too high for each Sn atom, as our fit to measured intermetallics also finds, with a wide scatter. That changes its energy above the hull only where elemental Sn is a competing phase.", "r²SCAN can give a metal moments that are too large, or that the real one lacks, and can choose the wrong order."], "caution": "Some of these results are doubtful; see the notes after them.", "structure": {"cell": {"a": 5.411, "b": 8.955, "c": 28.05}, "sites": [["Ho", "2a", 0, 0, 0], ["Ho", "4j", 0.5, 0, 0.1694], ["Fe", "4h", 0, 0.2541, 0.5], ["Fe", "8k", 0.25, 0.25, 0.25], ["Fe", "8l", 0, 0.2471, 0.1668], ["Fe", "16o", 0.2495, 0.2467, 0.0833], ["Sn", "4g", 0, 0.3354, 0], ["Sn", "4i", 0, 0, 0.112], ["Sn", "4i", 0, 0, 0.2238], ["Sn", "4i", 0, 0, 0.4448], ["Sn", "4j", 0.5, 0, 0.0563], ["Sn", "4j", 0.5, 0, 0.2804], ["Sn", "4j", 0.5, 0, 0.3903], ["Sn", "8l", 0, 0.1641, 0.3338]], "relaxed_in": "r²SCAN", "starting_structure": "a measured one from the Crystallography Open Database"}, "values": {"plasma_frequency_eV": 1.8, "rms_fermi_velocity_1e5_m_per_s": 2.37, "resistivity_times_mean_free_path_1e-16_ohm_m2": 39.1, "lowest_plasma_frequency_eV": 1.57, "highest_plasma_frequency_eV": 1.99, "resistivity_times_mean_free_path_along_best_axis_1e-16_ohm_m2": 33.8, "resistivity_times_mean_free_path_along_worst_axis_1e-16_ohm_m2": 48.4}, "ground_state": {"method": "r²SCAN", "program": "our DFT code", "energy_above_hull_meV_per_atom": 64, "magnetic_order_without_4f_moments": "antiferromagnetic"}, "notes_on_the_results": {"notes": ["The plasma frequency is 1.99 eV along b, 1.82 along a and 1.57 along c, with a root mean square of 1.80. On their own k-mesh, these sums have 0.38 states per eV and atom at the Fermi level.", "The resistivity times λ is 33.8 × 10⁻¹⁶ Ω m² along b, 37.8 along a and 48.4 along c, with a harmonic mean of 39.1.", "A check of the slopes at some points suggests that the interpolation makes the plasma frequency about 5% too low."]}, "run_times": {"this_property": ["Our DFT code, r²SCAN single point with band energies, 22 runs (78 atoms, 100 k-points, spin-polarised): from 9.9 min (bands at 20 k-points) to 36 min (bands at 104 k-points) on 16 vCPUs, summing to 7.6 h.", "BoltzTraP2, band interpolation and Boltzmann transport, 5 runs (78 atoms): from 2 s (48 bands, 20 irreducible k-points) to 12 s (56 bands, 561 irreducible k-points) on 4 vCPUs, summing to 31 s.", "Together these used 121 vCPU-hours."]}}